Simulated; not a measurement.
{"formula": "Fe3O3(PO4)", "space_group": "R3m", "property": "lattice thermal conductivity", "of": {"temperature_K": 300}, "method": {"name": "the phonons' Boltzmann equation with three-phonon, four-phonon and isotope scattering but none by spins, and wave-like tunnelling between branches, on forces from r²SCAN+U", "program": "The DFT code, phono3py 4.13 and FourPhonon 1.3, with our own scripts for the force constants", "known_error": "In our test of r²SCAN near 300 K on 44 crystals that are bonded in three dimensions, it lay typically 13% above single crystals' measured values and 50% above polycrystals', and one in ten was off by a factor of 2. None of those was a metal or a magnet, or held hydrogen."}, "notes": ["The conductivity is a mean over directions, for the perfect lattice as it is at 0 K, whether or not that survives to this temperature.", "The force constants were fitted to the forces in 64 randomly displaced supercells, with Born charges found by perturbation theory with PBEsol+U, on the crystal as relaxed in that, with a U of 3.5 eV on Fe.", "The forces are those of the antiferromagnetic state that was calculated, at 0 K. Heat that the spins carry is left out, and so is their scattering of phonons. That scattering would lower the lattice's part, above all where the spins are disordered. In our test at 300 K, MnF₂, MnO and MnTe, and NiO and Fe₂O₃ with a U, came out at 0.7 to 1.4 times their measured conductivities, but Cr₂O₃ at 3.4 times.", "The strongest bonds set the cubic forces' share, which says little of a loosely held atom.", "The carriers' medians are weighted by the heat that each mode carries, and that of the free path needn't be the product of the other two. These medians follow whichever modes still carry the heat, so more scattering can raise them.", "Branches are counted from the lowest at each wavevector.", "The phonons' mesh has 1,029 wavevectors, and a listed mode's share of the heat is that of all its equivalent wavevectors together. The modes nearest Γ also stand for the longer waves that the mesh misses, so their shares, and those of the lowest frequencies, depend on the mesh. The four-phonon rates are sampled at random, so the lifetime and share of a mode that is scattered mostly that way can be far off.", "Tunnelling between branches is in the conductivity, and is left out of the shares of the heat and of the medians.", "The grains' walls are taken to scatter every phonon.", "An element's sites are numbered in the order in which the structure lists them.", "The heat capacity and the diffusivity too are the vibrations' alone.", "Wavevectors q are in the reciprocal axes of the conventional cell.", "The remaining notes are on the crystal's structure and ground state.", "In our tests on oxides, the gap in r²SCAN with a U missed measured ones by 0.5 eV on average, and was about as often too wide as too narrow.", "r²SCAN+U can choose the wrong magnetic order, or give one to a crystal that really has none."], "caution": "Some of these results are doubtful; see the notes after them.", "values": {"conductivity_W_per_m_K": 4.4, "conductivity_by_axis_W_per_m_K": {"a": 4.3, "b": 4.3, "c": 4.5}, "isotopically_pure_conductivity_W_per_m_K": 4.4, "conductivity_in_100_nm_grains_W_per_m_K": 3.4, "frequency_below_which_heat_is_carried_in_100_nm_grains_cm-1": {"50%": 84, "90%": 239}, "percent_of_heat_by_the_lowest_three_branches_in_100_nm_grains": 61, "lattice_thermal_diffusivity_mm2_per_s": 1.7, "isochoric_heat_capacity_MJ_per_m3_K": 2.5, "heat_carriers": {"median_free_path_nm": 18, "median_speed_km_per_s": 3.2, "median_lifetime_ps": 6.0, "percent_of_heat_capacity_that_carries_half_the_heat": 1.1}, "frequency_below_which_heat_is_carried_cm-1": {"50%": 75, "90%": 206}, "percent_of_heat_by_frequency_cm-1": {"0 to 50": 27, "50 to 100": 44, "100 to 150": 12, "150 to 200": 7, "200 to 250": 3, "250 to 300": 2, "over 300": 5}, "percent_of_heat_by_branch": {"1": 24, "2": 37, "3": 6, "4": 13, "5": 2, "6": 3, "7 to 33": 16}, "modes_that_carry_the_most_heat": [{"branch": 2, "at": "q = (1/7, 0, 0)", "equivalent_wavevectors": 6, "frequency_cm-1": 27, "speed_km_per_s": 4.1, "lifetime_ps": 33, "percent_of_heat": 4.6}, {"branch": 1, "at": "q = (1/7, 0, 1/7)", "equivalent_wavevectors": 6, "frequency_cm-1": 34, "speed_km_per_s": 3.4, "lifetime_ps": 42, "percent_of_heat": 3.6}, {"branch": 2, "at": "q = (0, 1/7, 1/7)", "equivalent_wavevectors": 6, "frequency_cm-1": 35, "speed_km_per_s": 3.7, "lifetime_ps": 33, "percent_of_heat": 3.4}, {"branch": 4, "at": "q = (0, 0, 1/7)", "equivalent_wavevectors": 2, "frequency_cm-1": 56, "speed_km_per_s": 8.0, "lifetime_ps": 14, "percent_of_heat": 2.8}, {"branch": 4, "at": "q = (1/7, 0, 1/7)", "equivalent_wavevectors": 6, "frequency_cm-1": 73, "speed_km_per_s": 7.2, "lifetime_ps": 6.4, "percent_of_heat": 2.5}, {"branch": 4, "at": "q = (0, 1/7, 1/7)", "equivalent_wavevectors": 6, "frequency_cm-1": 76, "speed_km_per_s": 7.2, "lifetime_ps": 6.2, "percent_of_heat": 2.4}, {"branch": 1, "at": "q = (1/7, 0, 0)", "equivalent_wavevectors": 6, "frequency_cm-1": 21, "speed_km_per_s": 2.9, "lifetime_ps": 33, "percent_of_heat": 2.3}, {"branch": 2, "at": "q = (1/7, 1/7, 1/7)", "equivalent_wavevectors": 12, "frequency_cm-1": 48, "speed_km_per_s": 3.5, "lifetime_ps": 14, "percent_of_heat": 2.1}], "heat_capacity_weighted_anharmonic_linewidth_percent_of_frequency": 2.7, "cubic_forces_at_classical_thermal_displacements_percent_of_harmonic": 15, "four_phonon_percent_of_heat_carrying_phonons_scattering": 28, "tunnelling_percent_of_conductivity": 9}, "structure": {"cell": {"a": 8.03, "c": 6.871}, "sites": [["Fe", "9b", 0.1298, 0.8702, 0], ["P", "3a", 0, 0, 0.5922], ["O", "3a", 0, 0, 0.8223], ["O", "9b", 0.2066, 0.7934, 0.7745], ["O", "9b", 0.2283, 0.7717, 0.1966]], "relaxed_in": "r²SCAN+U (U = 2.5 eV on Fe)", "starting_structure": "a measured one from the Crystallography Open Database"}, "ground_state": {"method": "r²SCAN+U", "program": "dft", "energy_above_hull_meV_per_atom": 6, "magnetic_order": "antiferromagnetic"}, "notes_on_the_results": {"notes": ["The conductivity would be 58% higher without four-phonon scattering, and unchanged in the relaxation-time approximation. The rise without four-phonon scattering is more than those collisions' share suggests, partly since it rests on modes with little other scattering, which are sampled coarsely.", "Our own correction for the longest sound waves, which phono3py's mesh samples poorly, gives 11% of the conductivity.", "Tunnelling isn't calculated again for the mean values without four-phonon scattering, with one isotope of each element and in grains, but is held at 0.40 W/(m K).", "By the fitted force constants, the lowest optical mode at Γ is 44 cm⁻¹, moving the atoms mostly perpendicular to c, with 81% of its kinetic energy on O (71% on O3) and 19% on Fe; and the lowest mode of the waves that double the cell, at q = (1/2, 0, 1/2), is 63 cm⁻¹, moving the atoms mostly perpendicular to c, with 72% of its kinetic energy on O (62% on O3), 15% on Fe and 13% on P.", "A separate calculation of its harmonic spectrum, by frozen waves, found no imaginary mode at its own wavevectors."]}, "run_times": {"this_property": ["Drawing of randomly displaced supercells: 2 s on 4 vCPUs (AMD EPYC).", "r²SCAN+U single point, 68 runs (spin-polarised): from 13 s (66 atoms, 4 k-points) to 96 s (110 atoms, 4 k-points) on 16 vCPUs, summing to 34 min.", "PBEsol+U single point, 2 runs (22 atoms, spin-polarised): 15 s (50 k-points) and 26 s (175 k-points) on 4 vCPUs (AMD EPYC).", "PBEsol+U relaxation (22 atoms, 50 k-points, spin-polarised, 6 steps): 10 s on 16 vCPUs (AMD EPYC).", "PBEsol+U single point with band energies, 2 runs (22 atoms, 175 k-points, spin-polarised): 14 s (bands at 20 k-points) and 25 s (bands at 50 k-points) on 16 vCPUs (AMD EPYC).", "PBEsol+U DFPT permittivity and Born charges with their ground state (22 atoms, 4×4×4 k-mesh, 4×4×4 k-mesh for the field's response in a reduced basis, spin-polarised): 2.6 min on 16 vCPUs (AMD EPYC).", "phono3py and FourPhonon, phonon Boltzmann transport with three-phonon scattering and randomly sampled four-phonon processes, after a fit of force constants to given forces (11 atoms, 1,029 three-phonon q-points): 4.5 min on 16 vCPUs (Intel Xeon).", "Together these used 11 vCPU-hours."]}}